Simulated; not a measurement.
{"formula": "YAuSn", "space_group": "P6_3mc", "property": "Seebeck coefficient against doping and temperature", "of": {"carriers": "holes"}, "method": {"name": "Boltzmann equation at a constant relaxation time, on r²SCAN's bands with spin–orbit coupling", "program": "The DFT code and BoltzTraP2 26.3.1", "known_error": "In our tests on six undoped semimetals at 300 K, it had the wrong sign in four, and missed the measured coefficients by 9 to 177 μV/K. In later tests with the DFT code on ScAs and WSi₂, whose bands overlap by over 1 eV, it had the right signs, and missed their small coefficients by up to 7 μV/K. Our only test on a doped crystal whose bands overlap by over 0.1 eV in r²SCAN was Cu₃SbSe₄, which is really a semiconductor, and there it missed measured coefficients by up to 340 μV/K."}, "notes": ["BoltzTraP2 interpolated the bands from 671 k-points that symmetry leaves distinct, and misses further points near the edges by about 2 meV.", "Each mass is that of one parabolic band with as many holes and the same conductivity or Seebeck coefficient. Those are of the holes alone, and count the undoped crystal's own among them. The Seebeck mass is null where no such band was found.", "The values without an axis are for grains of all orientations side by side.", "While one sign of carrier conducts, the coefficient depends on how the relaxation time changes with energy, and not on its length. The second set of values has scattering in proportion to the density of states, which in doped crystals missed measurements by more, nearly always falling short, and sometimes had the wrong sign. Among undoped semimetals it had the measured sign in CoSi, NbP, NbAs, TaAs and ScAs, but on r²SCAN's bands not in Fe₂VAl.", "Doping only moves the Fermi level in the static crystal's bands, which is crude at 10²¹ per cm³. Phonon drag and polarons are left out, and whether the crystal can be so doped or so heated isn't calculated.", "The remaining notes are on the crystal's structure and ground state.", "A real form can lie above another if it is made at high pressure or temperature. DFT can also misrank two forms, as r²SCAN puts rutile above anatase, and hcp Co above bcc."], "caution": "Some of these results are doubtful; see the notes after them.", "structure": {"cell": {"a": 4.669, "c": 7.481}, "sites": [["Y", "2a", 0, 0, 0], ["Au", "2b", "1/3", "2/3", 0.1712], ["Sn", "2b", "1/3", "2/3", 0.775]], "relaxed_in": "r²SCAN", "starting_structure": "a measured one from the Crystallography Open Database"}, "values": {"net_doping_per_cm3": [1e+18, 1e+19, 1e+20, 1e+21], "seebeck_coefficient_microvolt_per_K": {"300 K": [-17, -17, -11, 3], "600 K": [-20, -19, -11, 13], "900 K": [-18, -18, -10, 27]}, "seebeck_coefficient_with_scattering_by_density_of_states_microvolt_per_K": {"300 K": [99, 99, 99, -33], "600 K": [92, 91, 77, -49], "900 K": [66, 65, 54, -51]}, "seebeck_coefficient_by_axis_microvolt_per_K": {"a": {"300 K": [-13, -13, -8, -2], "600 K": [-13, -12, -6, 5], "900 K": [-10, -9, -3, 16]}, "c": {"300 K": [-39, -38, -29, 22], "600 K": [-59, -58, -42, 47], "900 K": [-64, -62, -46, 67]}}, "conductivity_over_relaxation_time_1e18_per_ohm_m_s": {"300 K": [43, 43, 41, 62], "600 K": [45, 45, 44, 63], "900 K": [49, 49, 49, 63]}, "conductivity_over_relaxation_time_by_axis_1e18_per_ohm_m_s": {"a": {"300 K": [55, 55, 53, 74], "600 K": [58, 58, 57, 75], "900 K": [62, 62, 62, 76]}, "c": {"300 K": [19, 19, 17, 38], "600 K": [21, 21, 19, 38], "900 K": [24, 24, 23, 39]}}, "undoped_seebeck_coefficient_microvolt_per_K": {"300 K": -17, "600 K": -20, "900 K": -18}, "undoped_seebeck_coefficient_with_scattering_by_density_of_states_microvolt_per_K": {"300 K": 99, "600 K": 93, "900 K": 66}, "undoped_seebeck_coefficient_by_axis_microvolt_per_K": {"a": {"300 K": -13, "600 K": -13, "900 K": -10}, "c": {"300 K": -39, "600 K": -59, "900 K": -64}}, "undoped_conductivity_over_relaxation_time_1e18_per_ohm_m_s": {"300 K": 43, "600 K": 45, "900 K": 49}, "undoped_conductivity_over_relaxation_time_by_axis_1e18_per_ohm_m_s": {"a": {"300 K": 55, "600 K": 58, "900 K": 62}, "c": {"300 K": 19, "600 K": 21, "900 K": 24}}, "undoped_carriers_of_each_sign_per_cm3": {"300 K": 2.2e+20, "600 K": 2.5e+20, "900 K": 3e+20}, "fermi_level_below_the_valence_band_top_eV": {"300 K": [0.59, 0.59, 0.61, 1.07], "600 K": [0.62, 0.63, 0.65, 1.05], "900 K": [0.67, 0.67, 0.69, 1.03]}, "conductivity_mass_in_electron_masses": {"300 K": [0.18, 0.18, 0.19, 0.45], "600 K": [0.2, 0.2, 0.2, 0.45], "900 K": [0.22, 0.22, 0.23, 0.45]}, "seebeck_mass_in_electron_masses": {"300 K": [0.19, 0.19, 0.2, null], "600 K": [0.2, 0.2, 0.2, 0.22], "900 K": [0.2, 0.2, 0.21, 0.31]}, "highest_power_factor_over_relaxation_time_1e10_W_per_m_K2_s": {"300 K": 0.65, "600 K": 1.4, "900 K": 4.5}, "doping_at_that_power_factor_per_cm3": {"300 K": 4e+20, "600 K": 5e+20, "900 K": 1e+21}, "seebeck_coefficient_at_that_power_factor_microvolt_per_K": {"300 K": 12, "600 K": 16, "900 K": 27}, "overlap_of_these_bands_eV": 0.65}, "ground_state": {"method": "r²SCAN", "program": "dft", "energy_above_hull_meV_per_atom": 51, "magnetic_order": "none"}, "notes_on_the_results": {"notes": ["The undoped crystal's own electrons and holes change the coefficient by 10 μV/K or more up to 10²⁰ per cm³ at 300 K, up to 10²⁰ at 600 K and up to 10²⁰ at 900 K, and the second set's often at heavier doping and lower temperature too. Those values, of which some even have their sign reversed, hang on the overlap, and on giving electrons and holes the same relaxation time. r²SCAN can close a real gap. HSE06 gives these bands no gap.", "The bands have an overlap of 0.65 eV, against an overlap of 0.69 eV without spin–orbit coupling. A narrow gap or an overlap can change much with the method, and these results with it.", "Within 0.3 eV of their top, the valence bands have maxima at Γ (one valley).", "If the real crystal has a gap, even HSE06 may leave it too narrow or closed, since the structure was relaxed without one, which can move the bonds that set it.", "The undoped values hang on the overlap, and the coefficient above all on the assumption that electrons and holes have the same relaxation time. At 300, 600 and 900 K the two sets disagree even in its sign, so the bands alone don't settle it.", "The highest power factor is sought among the dopings of 10¹⁷ to 10²¹ per cm³ that give the coefficient the carriers' own sign, and leave the Fermi level within 0.5 eV of the overlap. At 900 K it is still rising at one of those limits. At 300, 600 and 900 K its coefficient is under 100 μV/K in size, so the carriers' own conduction of heat would leave a poor thermoelectric.", "The remaining notes are on the crystal's structure and ground state.", "The crystal lies 51 meV per atom above another structure of this formula, one built by analogy with a form of HoAuSn, in space group F-43m."]}, "run_times": {"this_property": ["r²SCAN+SOC single point with band energies, 4 runs (6 atoms, 486 k-points): from 16 s (bands at 30 k-points) to 43 s (bands at 245 k-points) on 16 vCPUs (AMD EPYC), summing to 2.3 min.", "BoltzTraP2, band interpolation and Boltzmann transport (6 atoms, 20 bands, 671 irreducible k-points): 36 s on 4 vCPUs (Intel Xeon).", "BoltzTraP2, band interpolation and search for valleys (6 atoms, 20 bands, 671 irreducible k-points): 26 s on 4 vCPUs (Intel Xeon).", "Together these used 41 vCPU-minutes."]}}